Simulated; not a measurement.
{"subject": "A step of wet etching: the Si–N bond of SiH(NH₂)₂–NHSiH₃, attacked in water by water, helped by H₃PO₄, with 3 further water molecules", "context": "The cluster is a free molecule that stands for one site of hydrogen-rich nitride or polysilazane, with no lattice to hold it. The etchant is met in hot phosphoric acid. Clusters and etchants are crossed systematically, so this needn't be a workable etch, and one step's rate isn't a film's etch rate.", "cluster_smiles": "N[SiH:1](N)[NH:2][SiH3]", "etchant_smiles": "[OH2:3].OP(O)(O)=O", "numbered_atoms": "1 is the centre, 2 leaves it, and 3 or an atom like it attacks. Protons on N, O, S and halogens are free to move, so the names are of the starting forms.", "total_charge": 0, "method": {"search": "A learned potential (OrbMol-v2), with a correction for the solvent that we fitted to DFT, searched at random for the complexes, intermediates and saddles, with protons passing directly or by way of the other molecules. It kept only paths on which the named etchant breaks the named bond, though a water may bind the centre too, and which leave the cluster's other bonds whole. So an attack by another of the molecules, on another bond or on a capping group may be faster. Most of that search ran on a quicker network that we taught to copy the potential, which then refined the lowest. All structures are closed shells, so no path by way of radicals, or of the solid's own electrons and holes, was searched.", "structures_and_vibrations": "B3LYP-D4 in PySCF, in a C-PCM continuum of water with SMD's radii (but at least 2 Å for metals), then converged the lowest candidates, followed each saddle downhill to both its ends by relaxations in short steps, and gave the vibrations, by differences of its forces. Its basis is def2-SVP on H to F, and def2-TZVP on heavier atoms without the main groups' f functions, with diffuse functions on N, chalcogens and halogens. Every structure, vibration and energy here is from DFT or beyond. ", "energies": "Final energies are single points by PySCF, in the def2-TZVPD basis with density fitting, in SMD's continuum of water at 25 °C, with SMD18's radii for Br and I and at least 2 Å for each metal. Elements past Kr have def2's scalar-relativistic core potentials, and there is no other relativity, no spin–orbit coupling and no counterpoise correction. The second continuum is C-PCM, with 1.2 times the van der Waals radii (1.32 Å for H, and at least 2.4 Å for metals) and no surface tensions. The values in a vacuum are on the same structures. There most ions with two or more negative charges don't bind their last electrons, which only the basis holds in. CCSD(T) is a composite estimate of its basis limit in a vacuum, with ωB97M-V's solvation energy added: Hartree–Fock in quadruple zeta, MP2's correlation extrapolated from triple and quadruple zeta (both by PySCF), and Psi4's DLPNO-CCSD(T) less its local MP2 in triple zeta, with its normal cut-offs, but for a tight one on pairs and looser ones on triples. The bases are jun-cc-pV(n+d)Z for H, B to F and Al to Cl, cc-pwCVnZ for the d block, and aug-cc-pwCVnZ less its highest diffuse shell for the heavier p block, with core potentials from Cu on. The d block's outer cores and the heavier p block's d shells are correlated, and other cores are frozen. On 14 small reactions of ours, the local approximation was 0.014 eV (0.6% of their mean size) from canonical CCSD(T) on average, and at most 0.04 eV (3%), and bound every complex a little too weakly.", "charges_and_bond_orders": "Charges, Wiberg's bond orders (both in intrinsic atomic orbitals) and frontier levels are ωB97M-V's in SMD. Atoms are numbered by their lines in that point's own structure, and angles are in degrees.", "free_energies": "A free energy adds to each method's energy the zero-point and thermal terms of a rigid rotor and harmonic oscillator, with Grimme's free-rotor entropy for soft modes, at 1 mol/L. Each state is the lowest arrangement that was found for it, with no symmetry number or entropy of conformers, so values are for one bond. Changes of conformer and of hydrogen bonds, the moves of protons away from an intermediate's centre or within the reactants' and products' complexes, and a metal's uptake of water are all taken to be fast.", "barriers_and_rates": "The barrier is the largest rise in free energy along the path, from the separate reactants, their complex, or any intermediate that is reached before that rise's top. B3LYP-D4, with estimated thermal terms, judges which minima off the path are so reached. But where such a minimum seemed deep enough to raise the barrier, and its way in lay within about 30 kJ/mol of that top, ωB97M-V at 25 °C settles it for all methods. Every method's barrier is along the path that is lowest by ωB97M-V, which needn't be its own lowest. Rates are Eyring's, with no tunnelling or recrossing. The continuum is that of pure water at 25 °C at every temperature, which is a rough stand-in for a hot or concentrated bath, and its own entropy is counted in the energy. Bringing molecules together costs a gas's entropy here, so a barrier from the separate reactants probably grows too fast with temperature, by roughly 15 kJ/mol in 100 K, and these rates give no reliable activation energy. One sort of minimum off the path doesn't count towards the barrier: one with another of the molecules on its centre, if breaking the named bond from there was found to be clearly easier than returning to the path."}, "known_errors": "These calculations missed their check against measurements, in every method. On 31 measured rates of molecules in water, ωB97M-V's barriers are 13 kJ/mol (17%) off on average, which is over a hundredfold in rate. It orders 49 of 53 clearly different pairs of molecules' rates rightly, but its differences are about as far off as the measured ones are large. Against 19 etch rates of Si, Ge and their compounds, each taken as one site's barrier, it's 27 kJ/mol (30%) off, and orders only 16 of 21 clear pairs rightly, so it doesn't predict selectivities. Its 22 activation energies are 30 kJ/mol (51%) too low on average. No molecule tested an oxidation, fluoride's attack on Si, or any bond of Si or Ge but Si–O, and nothing tested HfO₂, ZrO₂, a low-k film or any III–V compound but AlN. For Si–N bonds, ωB97M-V's barriers are 38 kJ/mol (40%) too low on average against six etch rates of silicon nitride, and they wrongly make it faster than silica in dilute HF. Water's own path also runs in such a bath, so a barrier above water's doesn't mean that this etchant slows the step. In our own tests, three new searches in place of the one, with an earlier and less thorough way of following them up, moved 102 barriers by 4 kJ/mol (6%) on average, 13 of them by over 10, and by at most 26. Converging and vibrating the structures again in a triple-zeta basis on every atom moved 21 smaller cases' barriers by 1.2 kJ/mol (1.4%) on average, and by at most 4. The forces leave out the grid's response. Adding it, on a finer grid, moved 34 structures' free energies by 0.3 kJ/mol on average (0.4% of a typical barrier), and by at most 3.", "separate_reactants": {"about": "The zero of every level is the cluster alone at 1 mol/L, and the etchant together with its waters at 1 mol/L, each in the continuum.", "cluster": {"centre": "Si2", "centre's_charge": 1.52, "centre's_neighbours": [{"atoms": "Si2–N4", "group": "NH(Si), which leaves", "length_ang": 1.731, "bond_order": 0.76, "charge": -1.2, "hydrogen_bonds_accepted": 0}, {"atoms": "Si2–N1", "group": "NH₂", "length_ang": 1.716, "bond_order": 0.82, "charge": -1.05, "hydrogen_bonds_accepted": 0, "angle_from_the_leaving_atom": 104}, {"atoms": "Si2–N3", "group": "NH₂", "length_ang": 1.718, "bond_order": 0.83, "charge": -1.05, "hydrogen_bonds_accepted": 0, "angle_from_the_leaving_atom": 120}, {"atoms": "Si2–H8", "group": "H", "length_ang": 1.487, "bond_order": 0.84, "charge": -0.22, "angle_from_the_leaving_atom": 106}], "highest_filled_eV": -9.382, "lowest_empty_eV": 0.957}, "etchant_with_its_waters": {"molecules": "H₃PO₄ + 4 H₂O", "highest_filled_eV": -11.133}}, "mechanism": "associative: the centre takes a new group, and the bond breaks afterwards", "lowest_path_found": [{"point": "the reactants' complex", "molecules": "Si₂H₁₀N₃⁺ + H₂PO₄⁻ + 4 H₂O", "free_energy_at_25_C_kJ_per_mol": {"ωB97M-V": -2.3, "PBE0-D3(BJ)": -13.6, "r²SCAN-D4": -8.0, "LC-ωPBE-D3(BJ)": -10.0, "ωB97M-V in C-PCM": 10.9}, "energy_without_thermal_terms_by_ωB97M-V_kJ_per_mol": -67.4, "centre": "Si2", "centre's_charge": 1.54, "centre's_neighbours": [{"atoms": "Si2–N4", "group": "NH(Si), which leaves", "length_ang": 1.697, "bond_order": 0.88, "charge": -1.18, "hydrogen_bonds_accepted": 0}, {"atoms": "Si2–N1", "group": "NH₂", "length_ang": 1.715, "bond_order": 0.83, "charge": -1.01, "hydrogen_bonds_accepted": 1, "angle_from_the_leaving_atom": 111}, {"atoms": "Si2–N3", "group": "NH₃", "length_ang": 1.829, "bond_order": 0.59, "charge": -0.8, "hydrogen_bonds_accepted": 0, "angle_from_the_leaving_atom": 110}, {"atoms": "Si2–H17", "group": "H", "length_ang": 1.473, "bond_order": 0.88, "charge": -0.17, "angle_from_the_leaving_atom": 110}], "imaginary_modes_counted_as_real_per_cm": ["32i"]}, {"point": "saddle 1", "what": "Between the two ends of its descents, Si2–O11 forms.", "unstable_mode_per_cm": "102i", "that_mode_mostly_changes": ["Si2–O11"], "free_energy_at_25_C_kJ_per_mol": {"ωB97M-V": 4.4, "PBE0-D3(BJ)": 2.2, "r²SCAN-D4": 1.2, "LC-ωPBE-D3(BJ)": -0.5, "ωB97M-V in C-PCM": 11.3}, "energy_without_thermal_terms_by_ωB97M-V_kJ_per_mol": -64.7, "centre": "Si2", "centre's_charge": 1.49, "centre's_neighbours": [{"atoms": "Si2–N4", "group": "NH(Si), which leaves", "length_ang": 1.709, "bond_order": 0.82, "charge": -1.18, "hydrogen_bonds_accepted": 0}, {"atoms": "Si2–N1", "group": "NH₂", "length_ang": 1.693, "bond_order": 0.91, "charge": -1.02, "hydrogen_bonds_accepted": 0, "angle_from_the_leaving_atom": 129}, {"atoms": "Si2–N3", "group": "NH₃", "length_ang": 1.864, "bond_order": 0.54, "charge": -0.78, "hydrogen_bonds_accepted": 0, "angle_from_the_leaving_atom": 110}, {"atoms": "Si2–O11", "group": "O(P)", "length_ang": 2.409, "bond_order": 0.16, "charge": -1.05, "hydrogen_bonds_accepted": 0, "angle_from_the_leaving_atom": 82}, {"atoms": "Si2–H17", "group": "H", "length_ang": 1.491, "bond_order": 0.84, "charge": -0.22, "angle_from_the_leaving_atom": 101}]}, {"point": "intermediate 1", "what": "an adduct", "molecules": "Si₂H₁₂PN₃O₄ + 4 H₂O", "free_energy_at_25_C_kJ_per_mol": {"ωB97M-V": -29.9, "PBE0-D3(BJ)": -33.0, "r²SCAN-D4": -32.4, "LC-ωPBE-D3(BJ)": -37.3, "ωB97M-V in C-PCM": -13.2}, "energy_without_thermal_terms_by_ωB97M-V_kJ_per_mol": -103.4, "centre": "Si2", "centre's_charge": 1.5, "centre's_neighbours": [{"atoms": "Si2–N4", "group": "NH(Si), which leaves", "length_ang": 1.731, "bond_order": 0.78, "charge": -1.18, "hydrogen_bonds_accepted": 0}, {"atoms": "Si2–N1", "group": "NH₃", "length_ang": 2.028, "bond_order": 0.41, "charge": -0.77, "hydrogen_bonds_accepted": 0, "angle_from_the_leaving_atom": 90}, {"atoms": "Si2–N3", "group": "NH₂", "length_ang": 1.75, "bond_order": 0.76, "charge": -1.0, "hydrogen_bonds_accepted": 1, "angle_from_the_leaving_atom": 124}, {"atoms": "Si2–O11", "group": "O(P)", "length_ang": 1.814, "bond_order": 0.47, "charge": -0.98, "hydrogen_bonds_accepted": 0, "angle_from_the_leaving_atom": 90}, {"atoms": "Si2–H17", "group": "H", "length_ang": 1.479, "bond_order": 0.82, "charge": -0.24, "angle_from_the_leaving_atom": 120}]}, {"point": "saddle 2", "what": "Between the two ends of its descents, H19 moves from O6 to N3 and H31 moves from O9 to O6.", "unstable_mode_per_cm": "770i", "that_mode_mostly_changes": ["N3–H19", "O6–H19", "O6–H31"], "free_energy_at_25_C_kJ_per_mol": {"ωB97M-V": -2.7, "PBE0-D3(BJ)": -15.9, "r²SCAN-D4": -19.9, "LC-ωPBE-D3(BJ)": -14.0, "ωB97M-V in C-PCM": 5.4}, "energy_without_thermal_terms_by_ωB97M-V_kJ_per_mol": -70.2, "centre": "Si2", "centre's_charge": 1.51, "centre's_neighbours": [{"atoms": "Si2–N4", "group": "NH(Si), which leaves", "length_ang": 1.729, "bond_order": 0.8, "charge": -1.17, "hydrogen_bonds_accepted": 0}, {"atoms": "Si2–N1", "group": "NH₃", "length_ang": 2.056, "bond_order": 0.4, "charge": -0.77, "hydrogen_bonds_accepted": 0, "angle_from_the_leaving_atom": 88}, {"atoms": "Si2–N3", "group": "NH₂", "length_ang": 1.852, "bond_order": 0.59, "charge": -0.93, "hydrogen_bonds_accepted": 1, "angle_from_the_leaving_atom": 95}, {"atoms": "Si2–O7", "group": "O(P)", "length_ang": 1.708, "bond_order": 0.6, "charge": -0.98, "hydrogen_bonds_accepted": 0, "angle_from_the_leaving_atom": 122}, {"atoms": "Si2–H17", "group": "H", "length_ang": 1.482, "bond_order": 0.84, "charge": -0.22, "angle_from_the_leaving_atom": 124}], "other_changing_bonds": [{"atoms": "N3–H19", "length_ang": 1.4, "bond_order": 0.35}, {"atoms": "O6–H19", "length_ang": 1.139, "bond_order": 0.51}, {"atoms": "O6–H31", "length_ang": 1.358, "bond_order": 0.3}, {"atoms": "O9–H31", "length_ang": 1.099, "bond_order": 0.54}]}, {"point": "intermediate 2", "what": "an adduct", "molecules": "Si₂H₁₂PN₃O₄ + 4 H₂O", "free_energy_at_25_C_kJ_per_mol": {"ωB97M-V": -67.5, "PBE0-D3(BJ)": -72.6, "r²SCAN-D4": -71.8, "LC-ωPBE-D3(BJ)": -76.4, "ωB97M-V in C-PCM": -59.1}, "energy_without_thermal_terms_by_ωB97M-V_kJ_per_mol": -149.1, "centre": "Si2", "centre's_charge": 1.52, "centre's_neighbours": [{"atoms": "Si2–N4", "group": "NH(Si), which leaves", "length_ang": 1.723, "bond_order": 0.81, "charge": -1.18, "hydrogen_bonds_accepted": 0}, {"atoms": "Si2–N1", "group": "NH₃", "length_ang": 1.988, "bond_order": 0.44, "charge": -0.77, "hydrogen_bonds_accepted": 0, "angle_from_the_leaving_atom": 91}, {"atoms": "Si2–N3", "group": "NH₃", "length_ang": 1.954, "bond_order": 0.47, "charge": -0.77, "hydrogen_bonds_accepted": 0, "angle_from_the_leaving_atom": 95}, {"atoms": "Si2–O7", "group": "O(P)", "length_ang": 1.672, "bond_order": 0.65, "charge": -0.99, "hydrogen_bonds_accepted": 0, "angle_from_the_leaving_atom": 122}, {"atoms": "Si2–H17", "group": "H", "length_ang": 1.477, "bond_order": 0.84, "charge": -0.21, "angle_from_the_leaving_atom": 123}]}, {"point": "saddle 3", "what": "Between the two ends of its descents, Si2–O13 forms.", "unstable_mode_per_cm": "80i", "that_mode_mostly_changes": ["Si2–O13"], "free_energy_at_25_C_kJ_per_mol": {"ωB97M-V": -28.0, "PBE0-D3(BJ)": -30.4, "r²SCAN-D4": -31.6, "LC-ωPBE-D3(BJ)": -36.2, "ωB97M-V in C-PCM": -16.6}, "energy_without_thermal_terms_by_ωB97M-V_kJ_per_mol": -113.8, "centre": "Si2", "centre's_charge": 1.5, "centre's_neighbours": [{"atoms": "Si2–N4", "group": "NH(Si), which leaves", "length_ang": 1.767, "bond_order": 0.7, "charge": -1.17, "hydrogen_bonds_accepted": 1}, {"atoms": "Si2–N1", "group": "NH₃", "length_ang": 1.956, "bond_order": 0.46, "charge": -0.75, "hydrogen_bonds_accepted": 0, "angle_from_the_leaving_atom": 96}, {"atoms": "Si2–N3", "group": "NH₃", "length_ang": 1.944, "bond_order": 0.48, "charge": -0.76, "hydrogen_bonds_accepted": 0, "angle_from_the_leaving_atom": 96}, {"atoms": "Si2–O7", "group": "O(P)", "length_ang": 1.7, "bond_order": 0.62, "charge": -0.99, "hydrogen_bonds_accepted": 0, "angle_from_the_leaving_atom": 105}, {"atoms": "Si2–O13", "group": "OH₂", "length_ang": 2.524, "bond_order": 0.14, "charge": -0.77, "hydrogen_bonds_accepted": 0, "angle_from_the_leaving_atom": 176}, {"atoms": "Si2–H17", "group": "H", "length_ang": 1.483, "bond_order": 0.82, "charge": -0.22, "angle_from_the_leaving_atom": 105}]}, {"point": "intermediate 3", "what": "an adduct", "molecules": "Si₂H₁₄PN₃O₅ + 3 H₂O", "free_energy_at_25_C_kJ_per_mol": {"ωB97M-V": -35.2, "PBE0-D3(BJ)": -39.0, "r²SCAN-D4": -41.4, "LC-ωPBE-D3(BJ)": -46.4, "ωB97M-V in C-PCM": -21.6}, "energy_without_thermal_terms_by_ωB97M-V_kJ_per_mol": -124.7, "centre": "Si2", "centre's_charge": 1.49, "centre's_neighbours": [{"atoms": "Si2–N4", "group": "NH(Si), which leaves", "length_ang": 1.801, "bond_order": 0.66, "charge": -1.17, "hydrogen_bonds_accepted": 1}, {"atoms": "Si2–N1", "group": "NH₃", "length_ang": 1.958, "bond_order": 0.46, "charge": -0.75, "hydrogen_bonds_accepted": 0, "angle_from_the_leaving_atom": 94}, {"atoms": "Si2–N3", "group": "NH₃", "length_ang": 1.958, "bond_order": 0.47, "charge": -0.75, "hydrogen_bonds_accepted": 0, "angle_from_the_leaving_atom": 93}, {"atoms": "Si2–O7", "group": "O(P)", "length_ang": 1.732, "bond_order": 0.56, "charge": -1.0, "hydrogen_bonds_accepted": 0, "angle_from_the_leaving_atom": 99}, {"atoms": "Si2–O13", "group": "OH₂", "length_ang": 2.036, "bond_order": 0.33, "charge": -0.7, "hydrogen_bonds_accepted": 0, "angle_from_the_leaving_atom": 179}, {"atoms": "Si2–H17", "group": "H", "length_ang": 1.5, "bond_order": 0.78, "charge": -0.26, "angle_from_the_leaving_atom": 96}]}, {"point": "saddle 4", "what": "Between the two ends of its descents, H31 moves from O13 to O11.", "unstable_mode_per_cm": "757i", "that_mode_mostly_changes": ["O13–H31", "O11–H31"], "free_energy_at_25_C_kJ_per_mol": {"ωB97M-V": -42.2, "PBE0-D3(BJ)": -49.3, "r²SCAN-D4": -56.0, "LC-ωPBE-D3(BJ)": -55.7, "ωB97M-V in C-PCM": -33.2}, "energy_without_thermal_terms_by_ωB97M-V_kJ_per_mol": -122.8, "note": "By ωB97M-V, with the thermal terms, it lies under a neighbouring minimum, and so is no barrier from that side.", "centre": "Si2", "centre's_charge": 1.49, "centre's_neighbours": [{"atoms": "Si2–N4", "group": "NH(Si), which leaves", "length_ang": 1.818, "bond_order": 0.63, "charge": -1.15, "hydrogen_bonds_accepted": 1}, {"atoms": "Si2–N1", "group": "NH₃", "length_ang": 2.018, "bond_order": 0.43, "charge": -0.75, "hydrogen_bonds_accepted": 0, "angle_from_the_leaving_atom": 176}, {"atoms": "Si2–N3", "group": "NH₃", "length_ang": 1.98, "bond_order": 0.45, "charge": -0.75, "hydrogen_bonds_accepted": 0, "angle_from_the_leaving_atom": 91}, {"atoms": "Si2–O7", "group": "O(P)", "length_ang": 1.784, "bond_order": 0.5, "charge": -0.99, "hydrogen_bonds_accepted": 0, "angle_from_the_leaving_atom": 92}, {"atoms": "Si2–O13", "group": "OH", "length_ang": 1.829, "bond_order": 0.49, "charge": -0.78, "hydrogen_bonds_accepted": 1, "angle_from_the_leaving_atom": 94}, {"atoms": "Si2–H17", "group": "H", "length_ang": 1.506, "bond_order": 0.77, "charge": -0.27, "angle_from_the_leaving_atom": 95}], "other_changing_bonds": [{"atoms": "O11–H31", "length_ang": 1.195, "bond_order": 0.43}, {"atoms": "O13–H31", "length_ang": 1.219, "bond_order": 0.41}]}, {"point": "intermediate 4", "what": "an adduct", "molecules": "Si₂H₁₄PN₃O₅ + 3 H₂O", "free_energy_at_25_C_kJ_per_mol": {"ωB97M-V": -49.2, "PBE0-D3(BJ)": -50.4, "r²SCAN-D4": -54.9, "LC-ωPBE-D3(BJ)": -58.2, "ωB97M-V in C-PCM": -50.6}, "energy_without_thermal_terms_by_ωB97M-V_kJ_per_mol": -129.0, "centre": "Si2", "centre's_charge": 1.49, "centre's_neighbours": [{"atoms": "Si2–N4", "group": "NH(Si), which leaves", "length_ang": 1.786, "bond_order": 0.67, "charge": -1.19, "hydrogen_bonds_accepted": 0}, {"atoms": "Si2–N1", "group": "NH₃", "length_ang": 2.043, "bond_order": 0.41, "charge": -0.76, "hydrogen_bonds_accepted": 0, "angle_from_the_leaving_atom": 175}, {"atoms": "Si2–N3", "group": "NH₃", "length_ang": 1.999, "bond_order": 0.43, "charge": -0.75, "hydrogen_bonds_accepted": 0, "angle_from_the_leaving_atom": 93}, {"atoms": "Si2–O7", "group": "O(P)", "length_ang": 1.799, "bond_order": 0.48, "charge": -0.98, "hydrogen_bonds_accepted": 0, "angle_from_the_leaving_atom": 92}, {"atoms": "Si2–O13", "group": "OH", "length_ang": 1.804, "bond_order": 0.52, "charge": -0.83, "hydrogen_bonds_accepted": 2, "angle_from_the_leaving_atom": 98}, {"atoms": "Si2–H17", "group": "H", "length_ang": 1.511, "bond_order": 0.77, "charge": -0.28, "angle_from_the_leaving_atom": 94}]}, {"point": "saddle 5", "what": "Between the two ends of its descents, Si2–O7 breaks.", "unstable_mode_per_cm": "60i", "that_mode_mostly_changes": ["Si2–O7"], "free_energy_at_25_C_kJ_per_mol": {"ωB97M-V": -31.0, "PBE0-D3(BJ)": -27.3, "r²SCAN-D4": -34.0, "LC-ωPBE-D3(BJ)": -34.0, "ωB97M-V in C-PCM": -28.9}, "energy_without_thermal_terms_by_ωB97M-V_kJ_per_mol": -110.1, "centre": "Si2", "centre's_charge": 1.5, "centre's_neighbours": [{"atoms": "Si2–N4", "group": "NH(Si), which leaves", "length_ang": 1.765, "bond_order": 0.69, "charge": -1.2, "hydrogen_bonds_accepted": 0}, {"atoms": "Si2–N1", "group": "NH₃", "length_ang": 1.978, "bond_order": 0.45, "charge": -0.75, "hydrogen_bonds_accepted": 0, "angle_from_the_leaving_atom": 97}, {"atoms": "Si2–N3", "group": "NH₃", "length_ang": 1.968, "bond_order": 0.44, "charge": -0.75, "hydrogen_bonds_accepted": 0, "angle_from_the_leaving_atom": 97}, {"atoms": "Si2–O7", "group": "O(P)", "length_ang": 2.257, "bond_order": 0.23, "charge": -1.01, "hydrogen_bonds_accepted": 1, "angle_from_the_leaving_atom": 175}, {"atoms": "Si2–O13", "group": "OH", "length_ang": 1.697, "bond_order": 0.65, "charge": -0.93, "hydrogen_bonds_accepted": 0, "angle_from_the_leaving_atom": 98}, {"atoms": "Si2–H17", "group": "H", "length_ang": 1.489, "bond_order": 0.81, "charge": -0.25, "angle_from_the_leaving_atom": 99}], "other_imaginary_modes_counted_as_real_per_cm": ["3i"]}, {"point": "intermediate 5", "what": "an adduct", "molecules": "Si₂H₁₂N₃O⁺ + H₂PO₄⁻ + 3 H₂O", "free_energy_at_25_C_kJ_per_mol": {"ωB97M-V": -59.8, "PBE0-D3(BJ)": -66.7, "r²SCAN-D4": -70.0, "LC-ωPBE-D3(BJ)": -68.6, "ωB97M-V in C-PCM": -51.4}, "energy_without_thermal_terms_by_ωB97M-V_kJ_per_mol": -139.2, "centre": "Si2", "centre's_charge": 1.52, "centre's_neighbours": [{"atoms": "Si2–N4", "group": "NH(Si), which leaves", "length_ang": 1.748, "bond_order": 0.74, "charge": -1.18, "hydrogen_bonds_accepted": 1}, {"atoms": "Si2–N1", "group": "NH₃", "length_ang": 2.008, "bond_order": 0.42, "charge": -0.76, "hydrogen_bonds_accepted": 0, "angle_from_the_leaving_atom": 92}, {"atoms": "Si2–N3", "group": "NH₃", "length_ang": 1.966, "bond_order": 0.47, "charge": -0.78, "hydrogen_bonds_accepted": 0, "angle_from_the_leaving_atom": 92}, {"atoms": "Si2–O13", "group": "OH", "length_ang": 1.649, "bond_order": 0.77, "charge": -0.94, "hydrogen_bonds_accepted": 0, "angle_from_the_leaving_atom": 119}, {"atoms": "Si2–H17", "group": "H", "length_ang": 1.48, "bond_order": 0.83, "charge": -0.22, "angle_from_the_leaving_atom": 121}]}, {"point": "saddle 6", "what": "Between the two ends of its descents, H20 moves from O10 to N4.", "unstable_mode_per_cm": "545i", "that_mode_mostly_changes": ["O10–H20", "N4–H20"], "free_energy_at_25_C_kJ_per_mol": {"ωB97M-V": -22.8, "PBE0-D3(BJ)": -35.0, "r²SCAN-D4": -40.5, "LC-ωPBE-D3(BJ)": -36.7, "ωB97M-V in C-PCM": -1.5}, "energy_without_thermal_terms_by_ωB97M-V_kJ_per_mol": -102.7, "note": "By ωB97M-V, with the thermal terms, it lies under a neighbouring minimum, and so is no barrier from that side.", "centre": "Si2", "centre's_charge": 1.53, "centre's_neighbours": [{"atoms": "Si2–N4", "group": "NH₂(Si), which leaves", "length_ang": 1.808, "bond_order": 0.63, "charge": -1.04, "hydrogen_bonds_accepted": 0}, {"atoms": "Si2–N1", "group": "NH₃", "length_ang": 1.967, "bond_order": 0.45, "charge": -0.76, "hydrogen_bonds_accepted": 0, "angle_from_the_leaving_atom": 91}, {"atoms": "Si2–N3", "group": "NH₃", "length_ang": 1.977, "bond_order": 0.46, "charge": -0.77, "hydrogen_bonds_accepted": 0, "angle_from_the_leaving_atom": 90}, {"atoms": "Si2–O13", "group": "OH", "length_ang": 1.634, "bond_order": 0.81, "charge": -0.92, "hydrogen_bonds_accepted": 0, "angle_from_the_leaving_atom": 118}, {"atoms": "Si2–H17", "group": "H", "length_ang": 1.476, "bond_order": 0.85, "charge": -0.2, "angle_from_the_leaving_atom": 116}], "other_changing_bonds": [{"atoms": "N4–H20", "length_ang": 1.203, "bond_order": 0.51}, {"atoms": "O10–H20", "length_ang": 1.306, "bond_order": 0.33}]}, {"point": "intermediate 6", "what": "an adduct", "molecules": "Si₂H₁₃N₃O²⁺ + HPO₄²⁻ + 3 H₂O", "free_energy_at_25_C_kJ_per_mol": {"ωB97M-V": -15.4, "PBE0-D3(BJ)": -24.4, "r²SCAN-D4": -30.5, "LC-ωPBE-D3(BJ)": -25.4, "ωB97M-V in C-PCM": 5.6}, "energy_without_thermal_terms_by_ωB97M-V_kJ_per_mol": -110.3, "centre": "Si2", "centre's_charge": 1.53, "centre's_neighbours": [{"atoms": "Si2–N4", "group": "NH₂(Si), which leaves", "length_ang": 1.974, "bond_order": 0.46, "charge": -0.94, "hydrogen_bonds_accepted": 0}, {"atoms": "Si2–N1", "group": "NH₃", "length_ang": 1.845, "bond_order": 0.59, "charge": -0.81, "hydrogen_bonds_accepted": 0, "angle_from_the_leaving_atom": 89}, {"atoms": "Si2–N3", "group": "NH₃", "length_ang": 1.941, "bond_order": 0.49, "charge": -0.78, "hydrogen_bonds_accepted": 0, "angle_from_the_leaving_atom": 173}, {"atoms": "Si2–O13", "group": "OH", "length_ang": 1.635, "bond_order": 0.8, "charge": -0.9, "hydrogen_bonds_accepted": 0, "angle_from_the_leaving_atom": 85}, {"atoms": "Si2–H17", "group": "H", "length_ang": 1.471, "bond_order": 0.86, "charge": -0.18, "angle_from_the_leaving_atom": 93}]}, {"point": "saddle 7", "what": "Between the two ends of its descents, H26 moves from N3 to O10.", "unstable_mode_per_cm": "990i", "that_mode_mostly_changes": ["N3–H26", "O10–H26"], "free_energy_at_25_C_kJ_per_mol": {"ωB97M-V": -17.7, "PBE0-D3(BJ)": -27.4, "r²SCAN-D4": -32.1, "LC-ωPBE-D3(BJ)": -29.1, "ωB97M-V in C-PCM": 2.9}, "energy_without_thermal_terms_by_ωB97M-V_kJ_per_mol": -88.2, "note": "By ωB97M-V, with the thermal terms, it lies under a neighbouring minimum, and so is no barrier from that side.", "centre": "Si2", "centre's_charge": 1.52, "centre's_neighbours": [{"atoms": "Si2–N4", "group": "NH₂(Si), which leaves", "length_ang": 1.985, "bond_order": 0.44, "charge": -0.94, "hydrogen_bonds_accepted": 0}, {"atoms": "Si2–N1", "group": "NH₃", "length_ang": 1.984, "bond_order": 0.45, "charge": -0.76, "hydrogen_bonds_accepted": 0, "angle_from_the_leaving_atom": 179}, {"atoms": "Si2–N3", "group": "NH₂", "length_ang": 1.784, "bond_order": 0.68, "charge": -0.91, "hydrogen_bonds_accepted": 1, "angle_from_the_leaving_atom": 92}, {"atoms": "Si2–O13", "group": "OH", "length_ang": 1.644, "bond_order": 0.77, "charge": -0.94, "hydrogen_bonds_accepted": 0, "angle_from_the_leaving_atom": 88}, {"atoms": "Si2–H17", "group": "H", "length_ang": 1.475, "bond_order": 0.86, "charge": -0.19, "angle_from_the_leaving_atom": 90}], "other_changing_bonds": [{"atoms": "N3–H26", "length_ang": 1.304, "bond_order": 0.42}, {"atoms": "O10–H26", "length_ang": 1.209, "bond_order": 0.43}]}, {"point": "intermediate 7", "what": "an adduct", "molecules": "Si₂H₁₂N₃O⁺ + H₂PO₄⁻ + 3 H₂O", "free_energy_at_25_C_kJ_per_mol": {"ωB97M-V": -41.3, "PBE0-D3(BJ)": -48.3, "r²SCAN-D4": -51.6, "LC-ωPBE-D3(BJ)": -50.1, "ωB97M-V in C-PCM": -33.8}, "energy_without_thermal_terms_by_ωB97M-V_kJ_per_mol": -122.8, "centre": "Si2", "centre's_charge": 1.52, "centre's_neighbours": [{"atoms": "Si2–N4", "group": "NH₂(Si), which leaves", "length_ang": 2.001, "bond_order": 0.43, "charge": -0.95, "hydrogen_bonds_accepted": 0}, {"atoms": "Si2–N1", "group": "NH₃", "length_ang": 1.989, "bond_order": 0.43, "charge": -0.76, "hydrogen_bonds_accepted": 0, "angle_from_the_leaving_atom": 177}, {"atoms": "Si2–N3", "group": "NH₂", "length_ang": 1.738, "bond_order": 0.78, "charge": -1.01, "hydrogen_bonds_accepted": 1, "angle_from_the_leaving_atom": 91}, {"atoms": "Si2–O14", "group": "OH", "length_ang": 1.649, "bond_order": 0.75, "charge": -0.95, "hydrogen_bonds_accepted": 0, "angle_from_the_leaving_atom": 93}, {"atoms": "Si2–H17", "group": "H", "length_ang": 1.479, "bond_order": 0.83, "charge": -0.22, "angle_from_the_leaving_atom": 89}]}, {"point": "held point 1", "what": "No lower saddle was found for this part, in which Si2–N4 breaks. In its place this is the structure relaxed with Si2–N4 held apart, from which DFT falls to the bonded side when it's let go.", "force_left_on_that_bond_eV_per_ang": 0.11, "free_energy_at_25_C_kJ_per_mol": {"ωB97M-V": -24.8, "PBE0-D3(BJ)": -27.1, "r²SCAN-D4": -30.5, "LC-ωPBE-D3(BJ)": -28.6, "ωB97M-V in C-PCM": -19.7}, "energy_without_thermal_terms_by_ωB97M-V_kJ_per_mol": -81.7, "centre": "Si2", "centre's_charge": 1.6, "centre's_neighbours": [{"atoms": "Si2–N4", "group": "NH₂(Si), which leaves", "length_ang": 3.416, "bond_order": 0.03, "charge": -1.04, "hydrogen_bonds_accepted": 0}, {"atoms": "Si2–N1", "group": "NH₂", "length_ang": 1.691, "bond_order": 0.88, "charge": -1.05, "hydrogen_bonds_accepted": 0, "angle_from_the_leaving_atom": 84}, {"atoms": "Si2–N3", "group": "NH₃", "length_ang": 1.843, "bond_order": 0.56, "charge": -0.8, "hydrogen_bonds_accepted": 0, "angle_from_the_leaving_atom": 166}, {"atoms": "Si2–O14", "group": "OH", "length_ang": 1.619, "bond_order": 0.83, "charge": -0.93, "hydrogen_bonds_accepted": 0, "angle_from_the_leaving_atom": 81}, {"atoms": "Si2–H17", "group": "H", "length_ang": 1.469, "bond_order": 0.84, "charge": -0.21, "angle_from_the_leaving_atom": 64}]}, {"point": "the products' complex", "molecules": "SiH₉N₂O₂⁺ + H₂PO₄⁻ + SiH₅N + 2 H₂O", "free_energy_at_25_C_kJ_per_mol": {"ωB97M-V": -96.2, "PBE0-D3(BJ)": -99.9, "r²SCAN-D4": -107.9, "LC-ωPBE-D3(BJ)": -102.1, "ωB97M-V in C-PCM": -84.7}, "energy_without_thermal_terms_by_ωB97M-V_kJ_per_mol": -175.4, "centre": "Si2", "centre's_charge": 1.58, "centre's_neighbours": [{"atoms": "Si2–N4", "group": "NH₂(Si), which leaves", "length_ang": 3.831, "bond_order": 0, "charge": -0.98, "hydrogen_bonds_accepted": 1}, {"atoms": "Si2–N1", "group": "NH₃", "length_ang": 1.972, "bond_order": 0.43, "charge": -0.76, "hydrogen_bonds_accepted": 0}, {"atoms": "Si2–N3", "group": "NH₃", "length_ang": 1.971, "bond_order": 0.46, "charge": -0.77, "hydrogen_bonds_accepted": 0}, {"atoms": "Si2–O13", "group": "OH", "length_ang": 1.655, "bond_order": 0.74, "charge": -0.93, "hydrogen_bonds_accepted": 0}, {"atoms": "Si2–O14", "group": "OH", "length_ang": 1.652, "bond_order": 0.74, "charge": -0.93, "hydrogen_bonds_accepted": 1}, {"atoms": "Si2–H17", "group": "H", "length_ang": 1.479, "bond_order": 0.83, "charge": -0.23}]}], "another_path": {"mechanism": "associative: the centre takes a new group, and the bond breaks afterwards", "points": ["the reactants' complex", {"point": "saddle 8", "what": "Between the two ends of its descents, Si2–O14 forms.", "unstable_mode_per_cm": "66i", "that_mode_mostly_changes": ["Si2–O14"], "free_energy_at_25_C_kJ_per_mol": {"ωB97M-V": 19.3, "PBE0-D3(BJ)": 16.6, "r²SCAN-D4": 15.9, "LC-ωPBE-D3(BJ)": 15.3, "ωB97M-V in C-PCM": 31.4}, "energy_without_thermal_terms_by_ωB97M-V_kJ_per_mol": -55.9, "centre": "Si2", "centre's_charge": 1.5, "centre's_neighbours": [{"atoms": "Si2–N4", "group": "NH(Si), which leaves", "length_ang": 1.709, "bond_order": 0.85, "charge": -1.18, "hydrogen_bonds_accepted": 0}, {"atoms": "Si2–N1", "group": "NH₂", "length_ang": 1.732, "bond_order": 0.82, "charge": -0.99, "hydrogen_bonds_accepted": 1, "angle_from_the_leaving_atom": 124}, {"atoms": "Si2–N3", "group": "NH₃", "length_ang": 1.857, "bond_order": 0.56, "charge": -0.78, "hydrogen_bonds_accepted": 0, "angle_from_the_leaving_atom": 114}, {"atoms": "Si2–O14", "group": "OH₂", "length_ang": 2.363, "bond_order": 0.16, "charge": -0.76, "hydrogen_bonds_accepted": 0, "angle_from_the_leaving_atom": 81}, {"atoms": "Si2–H17", "group": "H", "length_ang": 1.486, "bond_order": 0.86, "charge": -0.21, "angle_from_the_leaving_atom": 103}], "other_imaginary_modes_counted_as_real_per_cm": ["20i"]}, {"point": "intermediate 8", "what": "an adduct", "molecules": "Si₂H₁₂N₃O⁺ + H₂PO₄⁻ + 3 H₂O", "free_energy_at_25_C_kJ_per_mol": {"ωB97M-V": -6.6, "PBE0-D3(BJ)": -13.2, "r²SCAN-D4": -14.3, "LC-ωPBE-D3(BJ)": -16.0, "ωB97M-V in C-PCM": 7.6}, "energy_without_thermal_terms_by_ωB97M-V_kJ_per_mol": -77.5, "centre": "Si2", "centre's_charge": 1.51, "centre's_neighbours": [{"atoms": "Si2–N4", "group": "NH(Si), which leaves", "length_ang": 1.725, "bond_order": 0.8, "charge": -1.18, "hydrogen_bonds_accepted": 0}, {"atoms": "Si2–N1", "group": "NH₂", "length_ang": 1.759, "bond_order": 0.73, "charge": -0.98, "hydrogen_bonds_accepted": 1, "angle_from_the_leaving_atom": 120}, {"atoms": "Si2–N3", "group": "NH₃", "length_ang": 1.987, "bond_order": 0.45, "charge": -0.77, "hydrogen_bonds_accepted": 0, "angle_from_the_leaving_atom": 91}, {"atoms": "Si2–O14", "group": "OH₂", "length_ang": 1.886, "bond_order": 0.42, "charge": -0.71, "hydrogen_bonds_accepted": 0, "angle_from_the_leaving_atom": 90}, {"atoms": "Si2–H17", "group": "H", "length_ang": 1.477, "bond_order": 0.84, "charge": -0.21, "angle_from_the_leaving_atom": 121}]}, {"point": "saddle 9", "what": "Between the two ends of its descents, H28 moves from O10 to N1 and H33 moves from O14 to O11.", "unstable_mode_per_cm": "847i", "that_mode_mostly_changes": ["N1–H28", "O10–H28"], "free_energy_at_25_C_kJ_per_mol": {"ωB97M-V": -4.8, "PBE0-D3(BJ)": -17.0, "r²SCAN-D4": -20.1, "LC-ωPBE-D3(BJ)": -18.3, "ωB97M-V in C-PCM": 11.9}, "energy_without_thermal_terms_by_ωB97M-V_kJ_per_mol": -67.8, "centre": "Si2", "centre's_charge": 1.51, "centre's_neighbours": [{"atoms": "Si2–N4", "group": "NH(Si), which leaves", "length_ang": 1.719, "bond_order": 0.82, "charge": -1.18, "hydrogen_bonds_accepted": 0}, {"atoms": "Si2–N1", "group": "NH₂", "length_ang": 1.792, "bond_order": 0.67, "charge": -0.91, "hydrogen_bonds_accepted": 1, "angle_from_the_leaving_atom": 119}, {"atoms": "Si2–N3", "group": "NH₃", "length_ang": 1.988, "bond_order": 0.45, "charge": -0.77, "hydrogen_bonds_accepted": 0, "angle_from_the_leaving_atom": 91}, {"atoms": "Si2–O14", "group": "OH₂", "length_ang": 1.861, "bond_order": 0.44, "charge": -0.72, "hydrogen_bonds_accepted": 0, "angle_from_the_leaving_atom": 91}, {"atoms": "Si2–H17", "group": "H", "length_ang": 1.475, "bond_order": 0.85, "charge": -0.2, "angle_from_the_leaving_atom": 124}], "other_changing_bonds": [{"atoms": "N1–H28", "length_ang": 1.334, "bond_order": 0.39}, {"atoms": "O10–H28", "length_ang": 1.176, "bond_order": 0.46}, {"atoms": "O11–H33", "length_ang": 1.485, "bond_order": 0.21}, {"atoms": "O14–H33", "length_ang": 1.041, "bond_order": 0.62}]}, "intermediate 5", "saddle 6", "intermediate 6", "saddle 7", "intermediate 7", "held point 1", "the products' complex"]}, "other_minima": [{"point": "intermediate 9", "what": "an adduct", "molecules": "Si₂H₁₄PN₃O₅ + 3 H₂O", "free_energy_at_25_C_kJ_per_mol": {"ωB97M-V": -84.1, "PBE0-D3(BJ)": -86.5, "r²SCAN-D4": -89.4, "LC-ωPBE-D3(BJ)": -96.8, "ωB97M-V in C-PCM": -75.1}, "energy_without_thermal_terms_by_ωB97M-V_kJ_per_mol": -179.0, "centre": "Si2", "centre's_charge": 1.51, "centre's_neighbours": [{"atoms": "Si2–N4", "group": "NH₂(Si), which leaves", "length_ang": 2.014, "bond_order": 0.44, "charge": -0.94, "hydrogen_bonds_accepted": 0}, {"atoms": "Si2–N1", "group": "NH₃", "length_ang": 1.966, "bond_order": 0.46, "charge": -0.76, "hydrogen_bonds_accepted": 0, "angle_from_the_leaving_atom": 87}, {"atoms": "Si2–N3", "group": "NH₃", "length_ang": 1.956, "bond_order": 0.47, "charge": -0.76, "hydrogen_bonds_accepted": 0, "angle_from_the_leaving_atom": 88}, {"atoms": "Si2–O7", "group": "O(P)", "length_ang": 1.734, "bond_order": 0.54, "charge": -1.0, "hydrogen_bonds_accepted": 0, "angle_from_the_leaving_atom": 88}, {"atoms": "Si2–O13", "group": "OH", "length_ang": 1.746, "bond_order": 0.58, "charge": -0.9, "hydrogen_bonds_accepted": 1, "angle_from_the_leaving_atom": 178}, {"atoms": "Si2–H17", "group": "H", "length_ang": 1.506, "bond_order": 0.76, "charge": -0.27, "angle_from_the_leaving_atom": 88}]}], "ways_into_side_wells": [{"from": "intermediate 3", "to": "intermediate 9", "point": "saddle 10", "what": "Between the two ends of its descents, H27 moves from O14 to N4 and H28 moves from O13 to O14.", "unstable_mode_per_cm": "679i", "that_mode_mostly_changes": ["O13–H28", "O14–H28"], "free_energy_at_25_C_kJ_per_mol": {"ωB97M-V": -16.6, "PBE0-D3(BJ)": -26.3, "r²SCAN-D4": -33.1, "LC-ωPBE-D3(BJ)": -31.3, "ωB97M-V in C-PCM": -4.6}, "energy_without_thermal_terms_by_ωB97M-V_kJ_per_mol": -101.4, "centre": "Si2", "centre's_charge": 1.48, "centre's_neighbours": [{"atoms": "Si2–N4", "group": "NH(Si), which leaves", "length_ang": 1.823, "bond_order": 0.64, "charge": -1.16, "hydrogen_bonds_accepted": 1}, {"atoms": "Si2–N1", "group": "NH₃", "length_ang": 2.028, "bond_order": 0.43, "charge": -0.75, "hydrogen_bonds_accepted": 0, "angle_from_the_leaving_atom": 178}, {"atoms": "Si2–N3", "group": "NH₃", "length_ang": 1.958, "bond_order": 0.47, "charge": -0.76, "hydrogen_bonds_accepted": 0, "angle_from_the_leaving_atom": 94}, {"atoms": "Si2–O7", "group": "O(P)", "length_ang": 1.747, "bond_order": 0.54, "charge": -1.0, "hydrogen_bonds_accepted": 0, "angle_from_the_leaving_atom": 92}, {"atoms": "Si2–O13", "group": "OH", "length_ang": 1.891, "bond_order": 0.43, "charge": -0.75, "hydrogen_bonds_accepted": 2, "angle_from_the_leaving_atom": 95}, {"atoms": "Si2–H17", "group": "H", "length_ang": 1.505, "bond_order": 0.77, "charge": -0.27, "angle_from_the_leaving_atom": 93}], "other_changing_bonds": [{"atoms": "O13–H28", "length_ang": 1.22, "bond_order": 0.41}, {"atoms": "O14–H28", "length_ang": 1.198, "bond_order": 0.43}]}], "net_reaction": {"about": "That bond's reaction with the neutral reagent, between separate molecules in the continuum with no explicit water, each at 1 mol/L but for water, which is pure. Against eight measured equilibria, ωB97M-V's net reactions are 28 kJ/mol (109%) too favourable for the four in which HF replaces a borate's OH, and 6 (47%) off on average for the rest.", "smiles": "N[SiH](N)N[SiH3] + O >> N[SiH3] + N[SiH](N)O", "free_energy_at_25_C_kJ_per_mol": {"ωB97M-V": -40.8, "PBE0-D3(BJ)": -37.3, "r²SCAN-D4": -42.8, "LC-ωPBE-D3(BJ)": -36.9, "CCSD(T)": -38.9, "ωB97M-V in C-PCM": -44.4}, "energy_without_thermal_terms_by_ωB97M-V_kJ_per_mol": -25.8}, "other_saddles_or_held_points": {"about": "These are the structures' own B3LYP-D4 energies, with no thermal terms, above the reactants' complex. None is on the paths above.", "list": [{"between": ["intermediate 3", "an adduct"], "is_a_saddle": true, "energy_kJ_per_mol": -20.8, "changing_bonds_ang": ["N–H 1.30", "O–H 1.21"]}, {"between": ["intermediate 5", "an adduct"], "is_a_saddle": true, "energy_kJ_per_mol": -7.8, "changing_bonds_ang": ["N–H 1.31", "O–H 1.08", "O–H 1.20", "O–H 1.38"]}, {"between": ["the products' complex", "intermediate 6"], "is_a_saddle": true, "energy_kJ_per_mol": 5.3, "changing_bonds_ang": ["Si–N 3.25"]}, {"between": ["the products' complex", "an adduct"], "is_a_saddle": true, "energy_kJ_per_mol": 7.5, "changing_bonds_ang": ["Si–N 3.10"]}, {"between": ["intermediate 5", "an adduct"], "is_a_saddle": true, "energy_kJ_per_mol": 19.9, "changing_bonds_ang": ["O–H 1.23", "O–H 1.19"]}, {"between": ["the reactants' complex", "an adduct"], "is_a_saddle": true, "energy_kJ_per_mol": 33.2, "changing_bonds_ang": ["Si–O 3.03"]}]}, "starts_in_the_search": 9134, "doubts": ["Some of these results are doubtful; see the notes after them."], "series": ["Si–NHSiH₃, with NH₂ or H on the centre, in which what changes is the number of H groups on the centre", "SiH(NH₂)₂–NHSiH₃ with each etchant"], "structures_ang": {"the separate cluster": ["N -0.659 -1.493 -0.637", "Si -0.789 0.217 -0.692", "N -2.111 0.606 0.335", "N 0.803 0.772 -0.296", "Si 1.946 0.053 0.782", "H -1.496 -2.073 -0.642", "H 0.117 -1.971 -1.088", "H -1.130 0.868 -1.985", "H -2.544 1.525 0.260", "H -2.123 0.285 1.303", "H 1.072 1.676 -0.686", "H 3.010 1.050 1.065", "H 1.311 -0.352 2.064", "H 2.592 -1.163 0.217"], "the reactants' complex": ["N 1.785 -0.517 -0.992", "Si 0.267 -0.977 -1.643", "N -0.809 -0.853 -0.170", "N -0.232 0.122 -2.835", "Si -1.185 -0.137 -4.269", "O -0.325 -2.229 2.294", "O -0.393 1.494 1.235", "P 0.953 2.200 1.361", "O 1.856 1.388 2.400", "O 1.708 2.091 -0.047", "O 0.941 3.632 1.773", "O -2.207 2.382 -0.644", "O -1.357 0.048 3.320", "O 2.149 -1.208 1.904", "H 2.578 -0.525 -1.638", "H 2.067 -0.938 -0.097", "H 0.072 -2.357 -2.121", "H -1.805 -0.908 -0.416", "H -0.666 0.063 0.337", "H 0.061 1.090 -2.675", "H -0.449 0.307 -5.478", "H -1.465 -1.589 -4.350", "H -2.465 0.613 -4.206", "H -0.782 -1.490 2.776", "H -0.557 -3.050 2.753", "H -0.640 -1.584 0.552", "H 1.946 0.404 2.220", "H 1.739 1.161 -0.427", "H -2.023 1.810 -1.403", "H -1.547 2.105 0.034", "H -2.323 0.128 3.308", "H -1.039 0.636 2.587", "H 2.838 -1.626 2.442", "H 1.307 -1.685 2.117"], "saddle 1": ["N -0.767 -2.319 2.916", "Si -0.503 -2.320 1.244", "N -1.898 -1.512 0.307", "N 0.962 -2.098 0.392", "Si 1.708 -3.256 -0.659", "O 2.543 0.673 -1.350", "O -0.954 1.083 -0.311", "P -0.170 1.243 0.985", "O -0.775 2.398 1.883", "O 1.289 1.791 0.666", "O -0.134 -0.010 1.817", "O -1.289 3.345 -1.770", "O 0.199 -0.137 -2.464", "O -1.056 4.674 0.599", "H -0.878 -3.201 3.409", "H -0.573 -1.530 3.523", "H -0.829 -3.732 0.892", "H -2.740 -1.425 0.888", "H -2.164 -2.074 -0.510", "H 1.438 -1.203 0.480", "H 2.133 -4.484 0.063", "H 0.794 -3.687 -1.748", "H 2.903 -2.608 -1.254", "H 1.778 0.300 -1.859", "H 3.099 -0.087 -1.119", "H -1.662 -0.555 -0.035", "H -0.863 3.293 1.422", "H 1.781 1.325 -0.083", "H -0.522 3.428 -2.356", "H -1.161 2.482 -1.298", "H -0.276 0.301 -1.716", "H -0.052 0.365 -3.254", "H -1.105 4.322 -0.328", "H -0.253 5.216 0.627"], "intermediate 1": ["N 1.008 3.018 1.885", "Si 0.604 1.273 0.934", "N -1.099 1.673 0.990", "N 1.658 1.721 -0.364", "Si 2.082 0.763 -1.739", "O -1.288 -1.589 -2.805", "O 0.916 -2.342 1.505", "P -0.011 -1.770 0.498", "O 0.032 -2.605 -0.838", "O -1.541 -1.871 0.934", "O 0.252 -0.301 0.105", "O -3.270 -0.847 -1.095", "O -2.199 -0.154 2.774", "O 2.567 -3.529 -1.744", "H 2.003 3.084 2.120", "H 0.773 3.865 1.355", "H 1.152 0.610 2.138", "H -1.380 2.643 1.130", "H -1.665 1.271 0.243", "H -2.754 -1.171 -0.327", "H 0.938 0.440 -2.630", "H 2.754 -0.514 -1.389", "H 3.044 1.575 -2.532", "H -0.797 -0.815 -3.126", "H -1.797 -1.278 1.720", "H -1.677 -0.216 3.589", "H -1.813 0.619 2.266", "H 2.087 2.644 -0.343", "H 0.500 3.077 2.773", "H -3.363 0.107 -0.949", "H -0.472 -2.205 -1.635", "H -2.059 -1.220 -2.302", "H 1.695 -3.221 -1.423", "H 3.119 -2.733 -1.716"], "saddle 2": ["N -2.246 1.591 -0.733", "Si -1.285 0.736 0.871", "N -0.467 -0.141 2.283", "N 0.029 1.821 0.578", "Si 1.562 2.057 1.350", "O 1.420 -1.679 1.591", "O -1.472 -0.727 0.009", "P -0.764 -1.720 -0.967", "O 0.778 -1.537 -0.771", "O -1.072 -1.256 -2.436", "O -1.255 -3.108 -0.761", "O -0.288 1.165 -3.009", "O 2.176 0.370 -2.252", "O -0.078 -4.094 1.633", "H -2.496 2.567 -0.553", "H -1.697 1.569 -1.604", "H -2.511 1.108 1.617", "H -0.254 0.483 3.067", "H 0.637 -0.940 1.965", "H 0.674 1.050 -2.791", "H 2.567 1.019 1.001", "H 1.436 2.070 2.829", "H 2.084 3.370 0.895", "H -0.788 -0.315 -2.689", "H 2.302 -1.336 1.798", "H 2.752 0.895 -1.677", "H 1.771 -0.310 -1.668", "H 0.547 -3.351 1.758", "H -3.122 1.094 -0.917", "H -0.326 1.383 -3.953", "H 1.141 -1.619 0.263", "H -0.094 2.465 -0.202", "H -1.117 -0.831 2.670", "H -0.544 -3.850 0.805"], "intermediate 2": ["N -1.738 1.937 -0.762", "Si -1.110 0.731 0.688", "N -0.657 -0.545 2.097", "N 0.362 1.615 0.823", "Si 1.755 1.607 1.857", "O 1.827 -2.014 1.482", "O -1.302 -0.534 -0.389", "P -0.541 -1.619 -1.260", "O 0.946 -1.504 -1.010", "O -0.874 -1.192 -2.762", "O -1.175 -2.955 -1.014", "O -0.013 1.318 -3.094", "O 2.355 0.516 -2.085", "O -2.343 -2.923 1.483", "H -1.799 2.919 -0.474", "H -1.147 1.891 -1.610", "H -2.335 1.076 1.439", "H -0.698 -0.138 3.036", "H 0.261 -1.016 2.004", "H 0.921 1.172 -2.786", "H 2.905 0.873 1.266", "H 1.428 0.987 3.161", "H 2.183 3.012 2.072", "H -0.577 -0.260 -2.979", "H 2.694 -1.595 1.587", "H 2.747 1.046 -1.376", "H 1.884 -0.232 -1.629", "H -1.933 -3.005 0.586", "H -2.681 1.660 -1.053", "H 0.050 1.702 -3.981", "H 1.576 -1.858 0.535", "H 0.450 2.357 0.126", "H -1.353 -1.311 2.065", "H -2.068 -3.720 1.958"], "saddle 3": ["N 0.069 -0.480 -2.416", "Si -0.334 -0.672 -0.511", "N -0.336 -1.027 1.399", "N -1.938 0.068 -0.572", "Si -3.360 -0.810 -1.038", "O -1.698 2.450 -2.110", "O 0.742 0.618 -0.249", "P 0.694 1.995 0.551", "O 0.401 3.090 -0.582", "O -0.429 1.934 1.551", "O 2.075 2.305 1.061", "O 3.314 0.799 2.865", "O 1.934 -1.777 -0.577", "O 2.484 -1.639 2.080", "H -0.573 -1.017 -3.008", "H 1.013 -0.830 -2.608", "H -0.570 -2.114 -0.764", "H 0.570 -1.381 1.746", "H -1.054 -1.709 1.659", "H -2.095 0.707 0.214", "H -3.760 -1.867 -0.069", "H -4.494 0.137 -1.179", "H -3.091 -1.465 -2.342", "H -0.413 2.913 -1.136", "H 2.829 1.384 2.216", "H -0.527 -0.152 1.908", "H -2.487 2.992 -1.955", "H 0.040 0.493 -2.738", "H -1.885 1.585 -1.660", "H 2.968 1.044 3.736", "H 1.820 -2.718 -0.778", "H 2.830 -0.769 2.419", "H 2.989 -2.329 2.533", "H 2.274 -1.760 0.351"], "intermediate 3": ["N 0.197 -0.464 -2.397", "Si -0.225 -0.748 -0.507", "N -0.401 -1.110 1.410", "N -1.814 0.094 -0.601", "Si -3.260 -0.786 -0.952", "O -1.615 2.360 -2.229", "O 0.781 0.613 -0.134", "P 0.609 2.000 0.607", "O 0.367 3.066 -0.570", "O -0.588 1.928 1.520", "O 1.927 2.394 1.223", "O 3.307 0.808 2.823", "O 1.562 -1.721 -0.446", "O 2.582 -1.608 1.948", "H -0.514 -0.874 -3.010", "H 1.093 -0.886 -2.660", "H -0.739 -2.116 -0.846", "H 0.453 -1.472 1.851", "H -1.151 -1.779 1.604", "H -1.927 0.783 0.151", "H -3.566 -1.877 0.018", "H -4.413 0.151 -0.954", "H -3.144 -1.409 -2.295", "H -0.403 2.862 -1.175", "H 2.765 1.423 2.247", "H -0.634 -0.231 1.892", "H -2.426 2.880 -2.120", "H 0.260 0.531 -2.636", "H -1.783 1.506 -1.742", "H 2.998 0.966 3.727", "H 1.462 -2.671 -0.620", "H 2.888 -0.723 2.295", "H 3.289 -2.239 2.151", "H 2.063 -1.652 0.429"], "saddle 4": ["N 1.368 -1.423 -0.609", "Si -0.175 -0.859 0.563", "N -1.230 -2.246 -0.376", "N -1.637 -0.363 1.525", "Si -1.905 -1.037 3.093", "O -1.792 2.402 1.708", "O -0.598 0.235 -0.780", "P -0.217 1.668 -1.262", "O -0.006 1.746 -2.737", "O -1.431 2.620 -0.886", "O 1.010 2.098 -0.406", "O 3.381 0.811 -1.383", "O 0.905 0.421 1.299", "O 2.015 0.234 -3.761", "H 2.117 -0.717 -0.652", "H 1.798 -2.288 -0.270", "H 0.302 -1.885 1.557", "H -2.035 -1.836 -0.860", "H -0.727 -2.797 -1.078", "H 2.683 1.395 -1.025", "H -3.157 -0.470 3.662", "H -2.042 -2.523 3.115", "H -0.773 -0.688 3.988", "H -1.613 2.624 0.109", "H -1.024 2.774 2.169", "H 1.746 0.101 1.658", "H 2.332 0.660 -4.571", "H 1.256 0.793 -3.454", "H 1.101 -1.585 -1.585", "H 3.038 0.585 -2.277", "H 1.069 1.344 0.519", "H -2.492 -0.286 0.969", "H -1.604 -2.918 0.301", "H -1.661 1.407 1.737"], "intermediate 4": ["N 1.903 -1.242 -1.047", "Si 0.281 -0.929 0.156", "N -0.598 -2.138 -1.171", "N -1.226 -0.735 1.095", "Si -1.601 -1.614 2.508", "O -1.772 2.952 1.098", "O -0.194 0.391 -0.970", "P 0.320 1.733 -1.525", "O 0.676 1.708 -2.973", "O -0.806 2.810 -1.300", "O 1.554 2.139 -0.618", "O 0.112 1.976 2.760", "O 1.302 0.243 1.072", "O 0.620 -0.938 -3.755", "H 2.306 -2.166 -0.870", "H 1.690 -1.192 -2.054", "H 0.745 -2.125 0.953", "H -1.611 -2.075 -1.050", "H -0.391 -1.907 -2.151", "H 0.523 1.271 2.191", "H -2.913 -1.151 3.038", "H -1.702 -3.083 2.267", "H -0.604 -1.465 3.612", "H -1.168 2.877 -0.349", "H -1.953 3.869 1.356", "H 2.066 -0.160 1.508", "H 1.049 -1.077 -4.612", "H 0.645 0.037 -3.600", "H 2.648 -0.563 -0.868", "H -0.265 1.505 3.518", "H 1.626 1.483 0.159", "H -1.814 0.071 0.892", "H -0.345 -3.120 -1.027", "H -1.100 2.617 1.754"], "saddle 5": ["N -0.867 -0.784 -1.665", "Si -1.155 0.530 -0.215", "N -1.221 1.490 1.502", "N -1.975 1.754 -1.185", "Si -1.232 3.029 -2.057", "O 3.728 0.217 0.687", "O -0.260 -1.060 1.113", "P 0.901 -2.032 1.009", "O 1.325 -2.382 -0.392", "O 2.142 -1.528 1.865", "O 0.493 -3.358 1.801", "O -1.942 -2.532 2.687", "O 0.425 1.127 -0.383", "O 2.480 -0.320 -1.671", "H -1.749 -1.246 -1.901", "H -0.523 -0.346 -2.524", "H -2.342 -0.256 0.221", "H -2.185 1.637 1.814", "H -0.743 0.952 2.231", "H -1.574 -1.781 2.166", "H -0.511 4.011 -1.199", "H -2.295 3.779 -2.784", "H -0.246 2.560 -3.071", "H 2.731 -0.839 1.420", "H 3.404 0.145 -0.244", "H 1.065 0.656 -0.947", "H -2.990 1.692 -1.246", "H 2.123 -1.180 -1.327", "H -0.191 -1.518 -1.408", "H -1.973 -2.215 3.603", "H -0.381 -3.261 2.264", "H 3.526 1.126 0.958", "H -0.772 2.409 1.455", "H 2.784 -0.477 -2.576"], "intermediate 5": ["N -1.139 -1.798 -2.671", "Si -1.439 -1.467 -0.713", "N -1.755 -1.304 1.221", "N -2.178 0.085 -1.028", "Si -3.237 0.593 -2.320", "O 0.247 1.704 -1.500", "O 1.397 -0.374 1.513", "P 0.908 0.989 1.969", "O 1.341 2.090 0.891", "O -0.563 1.068 2.263", "O 1.704 1.467 3.257", "O 4.324 1.220 3.059", "O 0.199 -1.555 -0.539", "O 4.039 -0.719 1.171", "H -1.984 -2.002 -3.215", "H -0.554 -2.637 -2.752", "H -2.248 -2.706 -0.712", "H -1.340 -2.098 1.720", "H -2.758 -1.326 1.433", "H -2.402 0.598 -0.172", "H -4.297 -0.409 -2.605", "H -3.859 1.871 -1.908", "H -2.466 0.791 -3.573", "H -0.058 2.539 -1.889", "H 4.733 2.017 2.688", "H -1.367 -0.439 1.658", "H 0.933 1.951 -0.015", "H -0.631 -1.052 -3.158", "H -0.570 1.171 -1.366", "H 2.708 1.403 3.189", "H 0.630 -1.151 0.263", "H 4.267 -0.442 0.271", "H 3.050 -0.620 1.232", "H 4.364 0.542 2.335"], "saddle 6": ["N 0.288 -2.373 -1.887", "Si -0.788 -1.792 -0.346", "N -1.928 -1.251 1.176", "N -0.712 -0.068 -0.885", "Si -2.044 0.674 -1.831", "O 1.247 3.718 -0.832", "O 2.028 0.553 0.956", "P 1.012 1.458 1.843", "O 1.431 2.914 1.720", "O -0.401 1.240 1.232", "O 1.112 0.875 3.239", "O 0.592 -1.738 3.213", "O 0.399 -2.343 0.632", "O 1.759 1.201 -1.693", "H -0.160 -2.174 -2.789", "H 0.429 -3.389 -1.854", "H -1.913 -2.591 -0.870", "H -2.872 -0.969 0.889", "H -1.524 -0.457 1.695", "H -0.555 0.591 0.109", "H -3.283 0.474 -1.052", "H -1.720 2.106 -1.984", "H -2.133 -0.001 -3.144", "H 1.936 4.379 -0.996", "H 0.767 -0.751 3.267", "H -2.052 -2.025 1.837", "H 1.329 3.484 0.137", "H 1.225 -1.956 -1.920", "H 0.175 0.140 -1.382", "H -0.220 -1.883 3.723", "H 0.414 -2.129 1.609", "H 1.614 2.169 -1.518", "H 2.024 0.772 -0.009", "H 2.522 1.142 -2.285"], "intermediate 6": ["N 0.668 -1.806 -0.997", "Si -1.037 -1.232 -0.586", "N -0.813 -2.102 1.134", "N -1.065 -0.243 -2.294", "Si -2.535 0.786 -2.535", "O 0.639 2.885 1.045", "O 2.403 -0.204 0.125", "P 2.553 -0.152 1.664", "O 1.272 -0.655 2.350", "O 3.811 -0.818 2.164", "O 2.720 1.420 2.043", "O 1.106 1.561 -1.412", "O -1.363 0.213 0.106", "O -0.772 0.959 2.568", "H 0.859 -2.764 -0.679", "H 0.898 -1.789 -1.996", "H -2.082 -2.167 -1.030", "H -0.652 -3.113 1.074", "H -1.646 -1.982 1.722", "H -0.237 0.387 -2.263", "H -3.668 0.121 -1.863", "H -2.773 0.860 -3.993", "H -2.252 2.120 -1.981", "H 1.986 1.990 1.691", "H -1.299 0.807 3.365", "H -0.006 -1.678 1.656", "H -0.029 2.366 1.536", "H -1.266 0.414 1.075", "H 1.714 2.039 -1.995", "H 0.036 0.359 2.621", "H 1.418 -1.175 -0.503", "H 1.681 0.965 -0.856", "H -0.928 -0.871 -3.096", "H 0.655 2.503 0.140"], "saddle 7": ["N -1.544 1.487 -0.614", "Si -0.180 1.106 0.775", "N -0.663 -0.610 0.708", "N 1.189 0.749 2.167", "Si 2.336 2.107 2.474", "O 2.576 -1.349 0.662", "O 0.574 -1.582 -3.952", "P 0.715 -0.957 -2.596", "O 0.560 0.559 -2.549", "O -0.263 -1.620 -1.556", "O 2.198 -1.334 -2.066", "O -3.596 -1.042 0.498", "O 1.032 1.604 -0.219", "O -2.934 -1.511 -2.126", "H -1.640 2.498 -0.751", "H -2.479 1.129 -0.394", "H -0.874 2.027 1.694", "H -0.232 -1.224 1.403", "H -1.687 -0.744 0.777", "H 1.732 -0.070 1.829", "H 3.479 1.943 1.558", "H 2.773 2.016 3.884", "H 1.613 3.373 2.240", "H 2.299 -2.236 0.943", "H -4.184 -0.274 0.539", "H -0.401 -1.123 -0.463", "H 3.532 -1.329 0.829", "H -1.260 1.094 -1.524", "H 0.732 0.454 3.039", "H -3.461 -1.213 -0.467", "H 0.927 1.309 -1.177", "H 2.313 -1.274 -1.084", "H -3.223 -2.365 -2.480", "H -1.956 -1.598 -2.001"], "intermediate 7": ["N -0.537 2.501 3.056", "Si 0.139 0.926 2.047", "N -1.430 0.183 2.152", "N 0.885 -0.680 1.113", "Si 2.597 -0.550 0.581", "O -3.164 1.303 0.215", "O 0.029 1.190 -1.696", "P -0.833 0.011 -2.076", "O -0.631 -0.368 -3.609", "O -0.650 -1.207 -1.192", "O -2.369 0.426 -2.132", "O 1.238 -3.025 -1.797", "O 1.687 -1.560 -4.045", "O 0.494 1.922 0.782", "H -0.802 2.278 4.022", "H -1.350 2.946 2.616", "H 1.174 0.761 3.090", "H -2.025 0.422 2.945", "H -2.552 0.898 0.889", "H 0.288 -0.915 0.283", "H 3.211 -1.894 0.649", "H 2.603 -0.033 -0.799", "H 3.294 0.372 1.502", "H -2.712 0.759 -1.243", "H 2.444 -0.975 -3.889", "H 0.267 -0.777 -3.809", "H 1.652 -2.160 -3.254", "H 0.780 -1.475 1.755", "H 0.190 3.221 3.114", "H 0.817 -3.878 -1.983", "H -4.051 0.995 0.460", "H 0.494 -2.412 -1.554", "H -1.518 -0.814 1.964", "H 0.342 1.610 -0.158"], "held point 1": ["N -0.797 2.945 1.583", "Si 0.253 1.852 0.833", "N 1.779 1.949 1.861", "N -2.536 0.856 -0.872", "Si -3.435 0.109 0.389", "O -1.251 -3.246 -0.577", "O 1.826 -1.396 -0.770", "P 1.130 -0.904 -2.011", "O 1.661 -1.865 -3.191", "O -0.437 -1.152 -1.930", "O 1.323 0.535 -2.400", "O 0.577 -2.578 1.312", "O 3.519 0.139 0.658", "O 0.662 2.354 -0.651", "H -0.838 3.017 2.599", "H -1.706 3.136 1.166", "H -0.036 0.412 0.874", "H 2.510 1.299 1.461", "H 1.628 1.666 2.839", "H -3.009 1.490 -1.514", "H -2.487 -0.501 1.353", "H -4.375 -0.972 -0.037", "H -4.245 1.152 1.068", "H -2.165 -3.146 -0.270", "H 2.187 2.892 1.887", "H 1.089 -2.140 0.583", "H 0.917 1.665 -1.342", "H -0.748 -1.982 -1.444", "H 1.143 -3.302 1.621", "H -1.831 0.302 -1.364", "H 4.131 0.574 0.045", "H 2.929 -0.418 0.084", "H 1.318 -1.634 -4.071", "H -0.683 -3.110 0.225"], "the products' complex": ["N -1.489 -3.328 0.084", "Si -1.939 -1.468 -0.391", "N -2.483 0.355 -0.907", "N 1.383 -0.781 1.391", "Si 1.945 -0.552 3.032", "O -1.447 1.489 2.032", "O 0.575 0.928 -2.131", "P 0.902 2.063 -1.006", "O -0.415 2.275 -0.311", "O 1.559 3.235 -1.670", "O 1.967 1.395 -0.044", "O 2.985 2.620 -3.927", "O -0.643 -1.472 -1.420", "O -1.712 -1.063 1.195", "H -0.554 -3.418 0.497", "H -2.152 -3.715 0.763", "H -3.256 -1.953 -0.859", "H -3.324 0.647 -0.398", "H -1.763 1.087 -0.744", "H 1.857 -1.528 0.875", "H 1.756 -1.741 3.904", "H 3.390 -0.225 2.977", "H 1.182 0.584 3.602", "H -0.958 1.841 1.244", "H -1.699 -0.117 1.498", "H -2.727 0.393 -1.902", "H -0.812 1.509 2.763", "H 1.295 0.797 -2.772", "H 2.498 2.863 -3.101", "H 0.373 -0.950 1.320", "H -1.511 -3.945 -0.735", "H -0.272 -0.619 -1.732", "H 1.676 0.563 0.488", "H 3.815 2.231 -3.613"], "saddle 8": ["N -0.820 1.754 1.126", "Si -1.928 0.461 0.809", "N -1.845 -0.116 -0.954", "N -2.292 -0.787 1.918", "Si -1.328 -1.806 2.944", "O 0.595 -1.753 -3.115", "O 0.274 0.837 -2.452", "P 1.336 1.699 -1.805", "O 2.025 0.738 -0.708", "O 0.631 2.845 -0.938", "O 2.353 2.348 -2.683", "O 0.118 -2.957 -0.726", "O 3.913 1.869 0.773", "O 0.131 -0.696 0.748", "H -1.275 2.572 1.537", "H 0.012 1.533 1.675", "H -3.215 1.196 0.692", "H -2.701 0.134 -1.463", "H -1.750 -1.136 -1.021", "H -3.284 -0.794 2.163", "H -0.716 -2.954 2.232", "H -0.258 -1.062 3.651", "H -2.266 -2.352 3.959", "H 0.546 -0.784 -2.900", "H 1.499 -1.900 -3.431", "H -1.034 0.284 -1.502", "H 2.744 1.177 -0.165", "H 0.032 2.472 -0.216", "H -0.744 -3.396 -0.779", "H 0.276 -2.575 -1.629", "H 4.480 2.450 0.241", "H 3.523 2.454 1.442", "H 0.853 -0.190 0.312", "H 0.118 -1.565 0.266"], "intermediate 8": ["N 0.738 -0.458 -1.225", "Si -0.959 -0.920 -1.178", "N -1.104 -0.707 -3.148", "N -2.167 0.284 -0.920", "Si -3.116 0.626 0.487", "O 2.839 3.493 -1.426", "O 2.485 2.250 2.060", "P 1.158 1.771 1.582", "O 0.074 2.837 2.119", "O 1.038 1.886 -0.005", "O 0.722 0.374 1.989", "O 0.265 -3.408 1.483", "O 2.380 -1.791 2.010", "O -0.839 -1.185 0.685", "H 1.190 -0.382 -2.137", "H 1.352 -1.002 -0.616", "H -1.327 -2.343 -1.326", "H -0.869 0.231 -3.495", "H -2.057 -0.906 -3.473", "H -2.453 0.829 -1.733", "H -2.333 1.252 1.586", "H -4.161 1.594 0.069", "H -3.778 -0.578 1.047", "H 3.646 3.522 -0.891", "H 2.221 2.937 -0.902", "H -0.490 -1.362 -3.643", "H -0.847 2.577 1.939", "H 0.914 0.989 -0.506", "H 0.477 -4.018 0.759", "H 1.118 -2.948 1.702", "H 2.801 -1.870 2.879", "H 1.855 -0.952 2.049", "H -0.266 -0.521 1.214", "H -0.506 -2.101 0.963"], "saddle 9": ["N 0.758 -0.343 -1.237", "Si -0.949 -0.888 -1.175", "N -1.108 -0.674 -3.146", "N -2.176 0.286 -0.911", "Si -3.114 0.609 0.512", "O 2.752 3.425 -1.464", "O 2.500 2.194 2.061", "P 1.168 1.745 1.554", "O 0.101 2.829 2.113", "O 1.047 1.826 -0.007", "O 0.708 0.357 2.005", "O 0.276 -3.392 1.463", "O 2.361 -1.793 2.133", "O -0.792 -1.160 0.659", "H 1.160 -0.206 -2.167", "H 1.391 -0.972 -0.733", "H -1.214 -2.328 -1.348", "H -0.928 0.275 -3.496", "H -2.051 -0.925 -3.463", "H -2.488 0.819 -1.723", "H -2.326 1.248 1.597", "H -4.182 1.556 0.104", "H -3.744 -0.610 1.075", "H 3.574 3.468 -0.953", "H 2.152 2.866 -0.916", "H -0.464 -1.296 -3.647", "H -0.822 2.596 1.909", "H 0.909 0.813 -0.589", "H 0.524 -3.985 0.737", "H 1.117 -2.939 1.737", "H 2.716 -1.875 3.030", "H 1.832 -0.954 2.135", "H -0.222 -0.492 1.218", "H -0.466 -2.081 0.933"], "intermediate 9": ["N 0.920 -1.089 -1.898", "Si 0.139 -1.085 -0.094", "N -0.739 -0.946 1.649", "N -1.331 0.064 -0.855", "Si -2.651 -0.842 -1.651", "O 0.400 1.859 -2.417", "O 1.059 0.357 0.183", "P 1.167 1.710 0.966", "O 1.190 2.862 -0.005", "O 0.101 1.767 2.044", "O 2.615 1.629 1.648", "O 2.909 -0.880 2.503", "O 1.453 -2.032 0.557", "O -2.436 1.933 1.159", "H 0.483 -1.766 -2.530", "H 1.908 -1.350 -1.829", "H -0.705 -2.286 -0.432", "H -0.347 -1.643 2.287", "H -1.750 -1.109 1.625", "H -1.738 0.686 -0.128", "H -3.328 -1.654 -0.620", "H -3.598 0.132 -2.241", "H -2.059 -1.684 -2.710", "H 0.704 2.313 -1.588", "H 2.792 0.720 2.035", "H -0.579 -0.015 2.074", "H 0.047 2.557 -2.987", "H 0.890 -0.167 -2.355", "H -0.887 0.733 -1.512", "H 3.817 -1.214 2.457", "H 1.255 -2.977 0.623", "H 2.410 -1.364 1.789", "H -1.513 1.992 1.522", "H -2.595 2.787 0.732"], "saddle 10": ["N 2.146 -0.883 -0.557", "Si 0.339 -0.768 0.355", "N -0.198 -2.154 -0.920", "N -1.283 -0.728 1.186", "Si -1.659 -1.882 2.416", "O -1.633 3.579 0.507", "O -0.169 0.441 -0.799", "P 0.392 1.637 -1.649", "O 1.031 1.141 -2.922", "O -0.692 2.671 -1.817", "O 1.569 2.258 -0.729", "O 0.688 -1.432 -3.615", "O 1.081 0.644 1.370", "O -0.859 1.758 2.234", "H 2.463 -1.856 -0.608", "H 2.187 -0.508 -1.511", "H 0.906 -1.777 1.316", "H -1.218 -2.232 -0.959", "H 0.114 -1.973 -1.893", "H 0.786 -0.463 -3.408", "H -3.075 -1.701 2.834", "H -1.495 -3.305 1.997", "H -0.784 -1.674 3.598", "H -1.227 4.445 0.668", "H -1.283 3.282 -0.383", "H 1.696 0.362 2.065", "H -1.346 0.923 1.961", "H 0.191 1.316 1.865", "H 2.858 -0.383 -0.018", "H -0.033 -1.481 -4.259", "H 1.574 1.859 0.173", "H -2.067 -0.516 0.565", "H 0.149 -3.081 -0.653", "H -1.150 2.481 1.588"]}, "notes_on_the_results": {"doubts": ["A side branch leads to intermediate 9, with another of the molecules bound to the centre. By our calculation of a like case, in which that molecule is the etchant, breaking the named bond from there, or one like it, is easier than returning to the path. That rival reaction may well be the main one, and the barrier leaves its branch out."]}, "run_times": ["search by a learned potential (OrbMol-v2) plus a model of solvation (34 atoms): 774 s on 32 vCPUs (AMD EPYC).", "convergence of saddles, with the descents to their ends, by B3LYP-D4 in C-PCM water, in PySCF, 16 runs (34 atoms): 386 to 1,208 s each on 16 vCPUs (AMD EPYC, Intel Xeon).", "relaxation of the lowest candidates by B3LYP-D4 in C-PCM water, in PySCF, 13 runs (34 atoms): 60 to 876 s each on 16 vCPUs (AMD EPYC, Intel Xeon).", "vibrations by B3LYP-D4 in C-PCM water, in PySCF, 22 runs (34 atoms): 901 to 2,416 s each on 32 vCPUs (AMD EPYC, Intel Xeon).", "def2-TZVPD single points in PySCF, in four functionals in SMD water, and in ωB97M-V also in C-PCM and a vacuum, 27 runs (34 atoms): 745 to 1,419 s each on 8 vCPUs (AMD EPYC, Intel Xeon).", "search by a learned potential (OrbMol-v2) plus a model of solvation, 3 runs (14 to 20 atoms): 139 to 636 s each on 16 vCPUs (AMD EPYC, Intel Xeon).", "relaxation of the lowest candidates by B3LYP-D4 in C-PCM water, in PySCF, 4 runs (3 to 14 atoms): 17 to 135 s each on 4 vCPUs (AMD EPYC).", "vibrations by B3LYP-D4 in C-PCM water, in PySCF, 4 runs (3 to 14 atoms): 7 to 225 s each on 4 vCPUs (AMD EPYC).", "relaxation of the lowest candidates by B3LYP-D4 in C-PCM water, in PySCF, 2 runs (20 atoms): 146 to 182 s each on 8 vCPUs (AMD EPYC).", "vibrations by B3LYP-D4 in C-PCM water, in PySCF, 2 runs (20 atoms): 343 to 352 s each on 16 vCPUs (AMD EPYC, Intel Xeon).", "def2-TZVPD single points in PySCF, in four functionals in SMD water, and in ωB97M-V also in C-PCM and a vacuum, 6 runs (3 to 20 atoms): 18 to 464 s each on 4 vCPUs (AMD EPYC, Intel Xeon).", "search by a learned potential (OrbMol-v2) plus a model of solvation, 3 runs (3 to 10 atoms): 10 to 241 s each on 4 vCPUs (AMD EPYC)."]}